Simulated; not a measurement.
{"formula": "NaCaAsO4", "space_group": "Pnma", "property": "band gap", "method": {"name": "HSE06, without phonons or spin–orbit coupling, but for the values that name the coupling", "program": "dft"}, "caution": "The crystal's structure or ground state is in some doubt; see the notes after the results.", "values": {"band_gap_eV": 5.71, "gap_type": "direct", "valence_top_at": "Γ", "conduction_bottom_at": "Γ", "least_direct_gap_eV": 5.71, "band_gap_with_spin_orbit_eV": 5.71}, "structure": {"cell": {"a": 11.475, "b": 6.64, "c": 5.22}, "sites": [["Na", "4a", 0, 0, 0], ["Ca", "4c", 0.2198, 0.25, 0.4934], ["As", "4c", 0.4028, 0.25, 0.9307], ["O", "4c", 0.0399, 0.25, 0.6868], ["O", "4c", 0.397, 0.25, 0.2522], ["O", "8d", 0.1673, 0.5503, 0.2943]], "relaxed_in": "r²SCAN", "starting_structure": "a measured one from the Crystallography Open Database"}, "ground_state": {"method": "r²SCAN", "program": "dft", "energy_above_hull_meV_per_atom": 0, "band_gap_eV": 4.52, "magnetic_order": "none"}, "notes_on_the_results": {"notes": ["Spin–orbit coupling doesn't change the gap in r²SCAN on this structure, and so is taken not to change HSE06's.", "The remaining notes are on the crystal's structure and ground state.", "Learned potentials relaxed some other structures of this formula and put them higher, and DFT didn't calculate them, so one may still be lower."], "on_the_method": {"known_error": "In our tests on crystals other than halides to which it gave 4 to 6 eV, HSE06 missed 14 measured band gaps by 0.4 eV on average, nearly always too narrow, and 28 edges of absorption by as much, either way."}}, "run_times": {"this_property": ["HSE06 single point with band energies (28 atoms, 18 k-points, bands at 7 k-points): 36 s on 16 vCPUs (AMD EPYC).", "r²SCAN+SOC single point with band energies (28 atoms, 24 k-points, with a search for the band edges over many further k-points): 26 s on 16 vCPUs (AMD EPYC).", "Together these used 17 vCPU-minutes.", "Of these, the runs added for a study of the band edges with spin–orbit coupling (methods run: r²SCAN+SOC) used 6.9 vCPU-minutes.", "A calculation may also rest on runs that weren't added for it."]}}